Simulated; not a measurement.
{"formula": "ZnInGaO4", "space_group": "R3m", "property": "a dopant's or impurity's charge states, levels and formation energy", "of": {"defect": "Zr on In's site"}, "series": ["Guests on In's site in ZnInGaO4 (R3m)", "Zr on In's site in different crystals"], "results": {"r²SCAN": {"method": {"name": "r²SCAN supercell at one k-point, searched from several starting structures in PBEsol, corrected for its size, and set against HSE06's band edges, with the energies of the states that are stable or nearly so from a larger supercell of 175 atoms", "program": "VASP 6.6.1 for the supercells and the alignment of the band edges, and our DFT code for the host's permittivities, gap in HSE06 and competing phases, with our own scripts for the search, the relaxations and the size correction", "known_error": "As it's run here, against 33 measured levels of 4d and 5d metals on a site (21 in Si or Ge), this method was 0.18 eV off on average, or 14% of the gap (35% at worst), and mostly too high, where guessing mid-gap is 26% off. Any that it didn't find in the gap (5) count as at its edge. That passed our mark. As it's run here, 16 levels of single donors were 0.12 eV from measured ones on average, or 39% of their mean depth. It gave no value for 4 more, which may be the harder ones. The tests of the method as it's run here weren't blind: the calculation, and our rules for which values count, were refined after results on those cases had been seen, though nothing was fitted to them. With earlier builds and no larger supercell, a blind test missed our pass mark on 20 donors, whose depths were 0.15 eV from measured ones on average (75% of the mean depth). Formation energies were checked only for 8 interstitial 3d metals in Si, and were 0.43 eV (16%) from measured ones on average, and mostly too low.", "formation_energies": "They are VASP's, all raised by 0.04 eV, which is our DFT code's difference from it on single points at a charge of +1, each with its own elements. That is because VASP's PAW files here are lighter."}, "values": {"host_band_gap_in_HSE06_eV": 3.03, "stable_charges": [1, 0], "further_charges_may_be_stable": true, "transition_levels": [{"charges": "+1/0", "rests_on": "a hydrogen-like model with r²SCAN's band mass", "above_valence_band_eV": 3.0, "below_conduction_band_eV": 0.03, "kind": "shallow donor"}], "formation_energy_with_fermi_level_at_valence_band_top_eV": {"+1": -2.27, "0": 0.72}, "formation_energy_with_fermi_level_in_mid_gap_eV": -0.76, "growth_for_these_energies": {"favours_the_defect": "most", "chemical_potentials_from_elements_at_0_K_eV": {"Zr": -5.1, "In": -0.02}, "in_equilibrium_with": ["the phases into which the crystal would decompose, in its place", "solid InO from Alexandria", "solid In₂O₃ from the Materials Project", "solid ZrO₂ from the Materials Project"]}}, "bader_charges": {"method": "Bader's partition of r²SCAN's density in our DFT code, on VASP's structures and spins, in units of e. They are usually much smaller than formal charges.", "by_the_cell's_charge": {"+1": {"guest": 2.7, "atom_that_it_replaces": 1.96, "nearest_neighbours": [{"element": "O", "count": 7, "mean_charge": -1.33, "in_the_perfect_crystal": -1.31}]}}}, "second_code": {"method": "Our DFT code repeated the stable states in r²SCAN as single points on VASP's structures and spins, with its own PAW files and its own energies of the elements. It then searched each for a lower electronic state, with the spin free and the atoms held. The structures, the band edges, any change in a larger supercell and any hydrogen-like estimate are taken from the first calculation, so those aren't checked.", "formation_energy_from_the_elements_in_mid_gap": {"VASP_eV": -5.87, "dft_eV": -5.83, "difference_as_percent": 0.7}, "search_by_charge": {"+1": "It found no state more than 0.05 eV lower."}}}, "HSE06": {"method": {"name": "HSE06 supercell at one k-point, with the atoms relaxed from where r²SCAN left them after a search in PBEsol, and corrected for its size, with r²SCAN's changes of energy in a larger supercell of 175 atoms", "program": "Our DFT code, after the semilocal runs in VASP 6.6.1, with our own scripts for the search, the relaxations and the size correction", "known_error": "As it's run here, against 33 measured levels of 4d and 5d metals on a site (21 in Si or Ge), this method was 0.12 eV off on average, or 10% of the gap (32% at worst), and mostly too high, where guessing mid-gap is 26% off. Any that it didn't find in the gap (6) count as at its edge. That passed our mark. As it's run here, 19 levels of single donors were 0.10 eV from measured ones on average, or 32% of their mean depth. It gave no value for 1 more, which may be the harder ones. The tests of the method as it's run here weren't blind: the calculation, and our rules for which values count, were refined after results on those cases had been seen, though nothing was fitted to them. With an earlier build of VASP, no larger supercell and the atoms held, a blind test missed our pass mark on 20 donors, whose depths were 0.13 eV from measured ones on average (59% of the mean depth)."}, "values": {"host_band_gap_eV": 3.06, "stable_charges": [1, 0], "further_charges_may_be_stable": true, "transition_levels": [{"charges": "+1/0", "rests_on": "a hydrogen-like model with r²SCAN's band mass", "above_valence_band_eV": 3.03, "below_conduction_band_eV": 0.03, "kind": "shallow donor"}]}}, "DD-RSH-CAM": {"method": {"name": "DD-RSH-CAM supercell at one k-point, with the atoms relaxed from where r²SCAN left them after a search in PBEsol, and corrected for its size, with r²SCAN's changes of energy in a larger supercell of 175 atoms", "program": "Our DFT code, after the semilocal runs in VASP 6.6.1, with our own scripts for the search, the relaxations and the size correction", "known_error": "As it's run here, against 31 measured levels of 4d and 5d metals on a site (21 in Si or Ge), this method was 0.17 eV off on average, or 13% of the gap (32% at worst), and mostly too high, where guessing mid-gap is 25% off. Any that it didn't find in the gap (6) count as at its edge. That passed our mark. It gave no value for 2 more. As it's run here, 20 levels of single donors were 0.15 eV from measured ones on average, or 50% of their mean depth, and mostly too deep. The tests of the method as it's run here weren't blind: the calculation, and our rules for which values count, were refined after results on those cases had been seen, though nothing was fitted to them. With an earlier build of VASP, no larger supercell and the atoms held, a blind test missed our pass mark on 17 donors, whose depths were 0.19 eV from measured ones on average (79% of the mean depth)."}, "values": {"host_band_gap_eV": 4.49, "stable_charges": [1, 0], "further_charges_may_be_stable": true, "transition_levels": [{"charges": "+1/0", "rests_on": "a hydrogen-like model with r²SCAN's band mass", "above_valence_band_eV": 4.46, "below_conduction_band_eV": 0.03, "kind": "shallow donor"}]}}}, "agreement": "The functionals r²SCAN, HSE06 and DD-RSH-CAM agree that this defect can turn positive (a donor level), and that it is stable at a charge of +1 and 0. A level counts here however deep it is, and needn't dope the crystal. Further charges may be stable in each. The one level that can be compared is (+1/0): r²SCAN, HSE06 and DD-RSH-CAM make it shallow by the same hydrogen-like model, and differ by under 1% of the gap. These results aren't independent: the hybrids start from r²SCAN's structures and spins, or from each other's, and try no other charge, and r²SCAN takes HSE06's band edges.", "formation_energy_from_the_elements_in_mid_gap": {"about": "The guest comes from its element at 0 K, and any atom that it replaces returns to its own, so no compound limits their chemical potentials. The Fermi level is in the middle of HSE06's gap, and each method has its own lowest charge there. The elements have r²SCAN's structures and magnetic orders in each method, but for weak moments and moves worth under 0.05 eV, and any change that r²SCAN found in a larger supercell is added in each. Unless it's noted otherwise, the r²SCAN and rev-vdW-DF2 values are VASP's, shifted by our DFT code's difference from it on single points in r²SCAN. The HSE06 value comes from the same code and supercells as its levels, with no dispersion forces. The rev-vdW-DF2 value comes from single points in VASP on r²SCAN's structures and spins, at each charge within 0.5 eV of the lowest in r²SCAN. HSE06's and rev-vdW-DF2's formation energies haven't been checked against measurements. HSE06's value rests on elemental Zr, and a hybrid is poorly suited to a metal with partly filled d bands.", "r²SCAN": {"program": "VASP, shifted towards our DFT code", "charge": 1, "energy_eV": -5.83}, "HSE06": {"program": "our DFT code", "charge": 1, "energy_eV": -6.11, "by_charge_with_fermi_level_at_valence_band_top_eV": {"+1": -7.64}}, "rev-vdW-DF2": {"program": "VASP, shifted towards our DFT code", "charge": 1, "energy_eV": -5.8}, "agreement": {"on_the_sign": "they agree", "spread_eV": 0.31, "spread_as_percent_of_the_mean_size": 5}}, "explaining_quantities": {"about": "These are for the first supercell, and the charges that came out stable, except those whose energy is only an estimate. Each functional relaxes from the last one's structure, and stops once it's predicted to gain under 8 meV more (16 in r²SCAN, after its first step), so distances may be a few hundredths of an Å off its own minimum, or still the last one's. One k-point can split bonds that should be equal, by as much as 6% for a soft centre in a narrow gap, and so a splitting of that size doesn't show a real distortion. A guest's move off its site may be false too. Orbitals are Kohn–Sham ones at the supercell's one k-point, which misses the band edges, and count from that functional's own valence-band top with no correction for the cell's charge, so they aren't transition levels. The nearest atoms needn't all be bonded.", "host_band_edges_on_r²SCAN's_structure_with_the_mean_potentials_aligned": {"r²SCAN": {"valence_band_top_eV": 0.0, "conduction_band_bottom_eV": 1.76}, "HSE06": {"valence_band_top_eV": -0.96, "conduction_band_bottom_eV": 2.07}}, "host_static_permittivity_in_r²SCAN_principal_values": [9.4, 9.4, 13.0], "r²SCAN": {"moments_and_shares": "within VASP's atomic spheres", "nearest_atoms_of_the_replaced_atom_Å": {"O": [2.18, 2.19, 2.19, 2.19, 2.19, 2.19]}, "by_charge": {"+1": {"nearest_atoms_Å": {"O": [2.11, 2.11, 2.12, 2.19, 2.19, 2.19, 2.56]}, "guest_off_its_site_Å": 0.25, "largest_move_of_a_host_atom_Å": 0.23, "the_cell's_moment_μB": 0, "highest_filled_orbital": {"eV": -0.14, "percent_on_the_guest": 0}, "lowest_empty_orbital": {"eV": 2.77, "percent_on_the_guest": 1}}}}, "HSE06": {"moments_and_shares": "Hirshfeld's and Voronoi's, in our DFT code", "nearest_atoms_of_the_replaced_atom_Å": {"O": [2.18, 2.18, 2.18, 2.18, 2.19, 2.19]}, "by_charge": {"+1": {"nearest_atoms_Å": {"O": [2.09, 2.09, 2.1, 2.18, 2.18, 2.18, 2.58]}, "guest_off_its_site_Å": 0.23, "largest_move_of_a_host_atom_Å": 0.22, "the_cell's_moment_μB": 0, "highest_filled_orbital": {"eV": -0.16, "percent_on_the_guest": 0}, "lowest_empty_orbital": {"eV": 4.08, "percent_on_the_guest": 0}}}}, "DD-RSH-CAM": {"moments_and_shares": "Hirshfeld's and Voronoi's, in our DFT code", "nearest_atoms_of_the_replaced_atom_Å": {"O": [2.18, 2.18, 2.18, 2.18, 2.19, 2.19]}, "by_charge": {"+1": {"nearest_atoms_Å": {"O": [2.09, 2.09, 2.1, 2.17, 2.17, 2.17, 2.61]}, "guest_off_its_site_Å": 0.21, "largest_move_of_a_host_atom_Å": 0.21, "the_cell's_moment_μB": 0, "highest_filled_orbital": {"eV": -0.12, "percent_on_the_guest": 0}, "lowest_empty_orbital": {"eV": 5.56, "percent_on_the_guest": 0}}}}}, "structure": {"host": {"relaxed_in": "r²SCAN", "relaxed_by": "our DFT code", "cell": {"a": 3.311, "c": 25.765}, "sites": [["Zn", "3a", 0, 0, 0], ["In", "3a", 0, 0, 0.2157], ["Ga", "3a", 0, 0, 0.4317], ["O", "3a", 0, 0, 0.0977], ["O", "3a", 0, 0, 0.3553], ["O", "3a", 0, 0, 0.5074], ["O", "3a", 0, 0, 0.9235]], "starting_structure": "a calculated one from the Materials Project"}, "defect_in_r²SCAN": {"supercell_vectors_Å": [[-4.966, -8.601, 0.0], [4.966, -8.601, 0.0], [-1.655, -4.779, 8.588]], "the_16_nearest_atoms_from_the_guest_by_charge_Å": {"+1": [["O", -0.01, 1.94, -0.82], ["O", -1.69, -0.96, -0.82], ["O", 1.69, -0.98, -0.82], ["O", -1.56, 0.9, 1.25], ["O", 0.0, -1.8, 1.25], ["O", 1.56, 0.9, 1.25], ["O", 0.0, 0.0, -2.56], ["In", 1.66, 2.88, 0.25], ["In", -1.67, -2.88, 0.25], ["In", -1.67, 2.89, 0.28], ["In", -3.33, 0.0, 0.28], ["In", 1.67, -2.89, 0.28], ["In", 3.34, 0.0, 0.28], ["Ga", 1.68, -0.97, -2.79], ["Ga", 0.01, 1.94, -2.8], ["Ga", -1.67, -0.97, -2.8]]}}}, "notes": {"on all the methods": ["Charges from +1 to −1 were calculated, in a supercell of 63 atoms whose images lie 9.9 Å apart. There, at one mean-value k-point, away from Γ, VASP relaxed 25 defect structures with PBEsol, and then, with r²SCAN, the best at each charge that the defect held. A relaxation stops, often at its first step in the second functional, once it is predicted to gain under 4 meV more in the first or 8 meV in the second (16 after its first step), and that gain is counted. One that runs out of steps may have up to 50 meV left. The size correction (after Kumagai and Oba) uses a static permittivity of 9.4 to 13.0 by axis. Of the structures in PBEsol, 12 began from random distortions, at a charge of +1. Where PBEsol left other forms near the best there, the lowest few were relaxed in r²SCAN too. That stage found no clearly lower state that is counted.", "Only the nearest neighbours are listed, so longer bonds may be left out.", "Every value leaves out spin–orbit coupling, which in r²SCAN narrows the host's gap by 0.02 eV (1%).", "The host was relaxed with its symmetry kept. On a coarser k-mesh that both codes took, VASP's gap with the supercell's PAW files differs from our DFT code's in HSE06 by −0.051 eV (−1.7%), and in DD-RSH-CAM by −0.065 eV (−1.5%). The conduction-band bottom is set by our DFT code's gap, so depths below it from VASP's cells would change by as much against VASP's own.", "DD-RSH-CAM's share of exact exchange comes from the electronic permittivity in r²SCAN, and wasn't made self-consistent. Fitted to the screening in the random-phase approximation on r²SCAN's bands, its inverse range is 1.45 Å⁻¹.", "The search can still miss a lower structure. In 91 settled defects of a random sample, twelve further random starting structures at each charge that they held lowered the least energy at some Fermi level by over 0.1 eV in 11, in r²SCAN's first supercell. The median of those falls was 0.4 eV (17% of the gap), and the largest 1.9 eV. Counting unstable charges too, 27 of 424 states fell by over 0.1 eV. This record's values include no such further random structures.", "To scale any error here, 0.1 eV is 3.3% of this crystal's gap in HSE06. The tests and other runs of ours that the methods' notes cite mostly used earlier builds of the programs."], "on r²SCAN": ["Aligned by the mean electrostatic potential, HSE06's valence-band top lies 0.96 eV below r²SCAN's, and its conduction-band bottom 0.32 eV above r²SCAN's, whose gap is 1.76 eV with the supercell's settings. Unless it is said below, a deep level stays put while those edges move, so its depth changes by that edge's shift.", "With r²SCAN, VASP also relaxed the states that are stable or nearly so in a larger supercell, of 175 atoms whose images lie 12.8 Å apart, and corrected them likewise. That changed their energies by −0.01 eV at +1. The results include those changes, while the structures are the first cell's. Any other charge takes the change of the nearest one that was repeated. Counting from the valence-band top, the first cell alone gave (+1/0) shallow, about 0.029 eV from the conduction-band bottom by a hydrogen-like model.", "The level (+1/0) is shallow: no deeper state of its electron was found by a search that began in PBEsol, and a hydrogen-like model with a calculated band mass of 0.23 free-electron masses binds it by roughly 0.029 eV.", "At a charge of +1, it has 7 O at 2.11 to 2.56 Å, where In had 6 O at 2.19 Å, and lies 0.3 Å off the site.", "These energies put the crystal 22 meV per atom above its competing phases of other formulas, which is within the functional's error, so it is taken as level with them, which narrows the chemical potentials' range or fixes them.", "Where Zr has a partly filled d or f shell, its levels are less sure, since r²SCAN misplaces such a shell. At a charge of −1 the extra electrons spread widely from each of the search's usual starting structures that settled in PBEsol, whose conduction band lies too low. So four distorted starting structures were relaxed again at a k-point where that band lies 1.12 eV higher. None gave a settled structure with those electrons localised in the gap. A DX centre isn't ruled out.", "O₂ is taken as no richer than at 1000 K and 1 bar, and all else is at 0 K. With the Fermi level less than 2.27 eV above the valence-band top its energy is below zero, so it would form until it had pushed the Fermi level back.", "HSE06 often makes so wide a gap too narrow, by a few tenths of an eV or, in the widest, by over 2 eV, so levels may lie further from one edge or both than is given, and one just inside the true gap may be missed. The edges' error also passes into the formation energies of charged states, and of those with a shallow or localised carrier.", "The chemical potentials rest on energies at 0 K in r²SCAN, by our DFT code, of the elements, the host and any competing phases, each relaxed within its symmetry and searched for lower magnetic states in small cells. Those phases were picked from lists of known and predicted crystals by earlier calculations and learned potentials' estimates, so one may have been missed. Unmeasured cells that seem to be only the host with a little of the guest weren't counted.", "The potentials depend on a compound of which our lists have no measured structure. If it isn't really so stable, the defect would usually cost less."], "on HSE06": ["Our DFT code then relaxed the perfect cell and two of the defect's structures in HSE06, on the same lattice. The perfect cell's atoms moved by up to 0.01 Å, which gained 0.02 eV, and the defect's structures were given the same moves beforehand. The valence-band top and the gap of 3.06 eV are HSE06's by our DFT code for the crystal's own cell, whose atoms were relaxed likewise, but on a k-mesh and with its symmetry kept. That widened the gap by 0.03 eV.", "At each structure's end our DFT code searched for a lower electronic state, with the net spin free. The atoms were held in that search, so it can miss a state that is lower only once they have moved. For the states that count it found none more than 0.03 eV lower.", "With r²SCAN, VASP also relaxed the states that are stable or nearly so in a larger supercell, of 175 atoms whose images lie 12.8 Å apart, and corrected them likewise. That changed their energies by −0.01 eV at +1. HSE06 wasn't run in that cell, and its energies at those charges are given the same changes. Any other charge takes the change of the nearest one that was repeated.", "As the Fermi level rises through the gap, the defect's charge goes from +1 to 0. (+1/0) is shallow: no deeper state of its electron was found, and a hydrogen-like model with a calculated band mass of 0.23 free-electron masses binds it by roughly 0.029 eV. No negative state was found to be stable in the gap.", "Counting from the valence-band top, the study from r²SCAN's energies, in HSE06's gap of 3.03 eV on r²SCAN's structure, has (+1/0) shallow, about 0.029 eV from the conduction-band bottom by a hydrogen-like model.", "At a charge of +1, it has 6 O at 2.09 to 2.18 Å, where In had 6 O at 2.18 Å.", "In HSE06 some of the charge is in a band at a charge of 0, so that state is left out.", "The defect's own relaxation in HSE06 gained 0.03 eV at +1.", "Where Zr has a partly filled d or f shell, its levels are less sure, since its starting structures and spins come from semilocal functionals, and a hybrid too can misplace such a shell. At a charge of −1 the extra electrons spread widely from each of the search's usual starting structures that settled in PBEsol, whose conduction band lies too low. So four distorted starting structures were relaxed again at a k-point where that band lies 1.12 eV higher. None gave a settled structure with those electrons localised in the gap. A DX centre isn't ruled out.", "These further numbers aren't settled. A state at a charge of 0 isn't counted, since some of the charge is in a band. If it is counted, then by HSE06's own states, at +1 and 0, (+1/0) lies 0.71 eV inside the conduction band. The energy of so spread an electron depends on the cell. At its one k-point, the perfect crystal's lowest empty level lies 0.99 eV above the conduction-band bottom, and the electron gains up to 0.18 eV by exchange with itself.", "A shallow level's depth isn't the hybrid's own, since the model takes the mass and permittivity that the study in r²SCAN used. HSE06 often makes so wide a gap too narrow, by a few tenths of an eV or, in the widest, by over 2 eV, so levels may lie further from one edge or both than is given, and one just inside the true gap may be missed."], "on DD-RSH-CAM": ["Our DFT code then relaxed the perfect cell and two of the defect's structures in DD-RSH-CAM, on the same lattice. The perfect cell's atoms moved by up to 0.02 Å, which gained 0.06 eV, and the defect's structures were given the same moves beforehand. The valence-band top and the gap of 4.49 eV are DD-RSH-CAM's by our DFT code for the crystal's own cell, whose atoms were relaxed likewise, but on a k-mesh and with its symmetry kept. That widened the gap by 0.06 eV. DD-RSH-CAM's share of exact exchange falls from 100% at short range to 24% at long range, which is the inverse of the crystal's electronic permittivity, and is half way between at 0.3 Å.", "At each structure's end our DFT code searched for a lower electronic state, with the net spin free. The atoms were held in that search, so it can miss a state that is lower only once they have moved. For the states that count it found none more than 0.03 eV lower.", "With r²SCAN, VASP also relaxed the states that are stable or nearly so in a larger supercell, of 175 atoms whose images lie 12.8 Å apart, and corrected them likewise. That changed their energies by −0.01 eV at +1. DD-RSH-CAM wasn't run in that cell, and its energies at those charges are given the same changes. Any other charge takes the change of the nearest one that was repeated.", "As the Fermi level rises through the gap, the defect's charge goes from +1 to 0. (+1/0) is shallow: no deeper state of its electron was found, and a hydrogen-like model with a calculated band mass of 0.23 free-electron masses binds it by roughly 0.029 eV. No negative state was found to be stable in the gap.", "Counting from the valence-band top, the study from r²SCAN's energies, in HSE06's gap of 3.0 eV, has (+1/0) shallow, about 0.029 eV from the conduction-band bottom by a hydrogen-like model.", "At a charge of +1, it has 6 O at 2.09 to 2.17 Å, where In had 6 O at 2.18 Å.", "In DD-RSH-CAM some of the charge is in a band at a charge of 0, so that state is left out.", "The defect's own relaxation in DD-RSH-CAM gained 0.03 eV at +1.", "Where Zr has a partly filled d or f shell, its levels are less sure, since its starting structures and spins come from semilocal functionals, and a hybrid too can misplace such a shell. At a charge of −1 the extra electrons spread widely from each of the search's usual starting structures that settled in PBEsol, whose conduction band lies too low. So four distorted starting structures were relaxed again at a k-point where that band lies 1.12 eV higher. None gave a settled structure with those electrons localised in the gap. A DX centre isn't ruled out.", "These further numbers aren't settled. A state at a charge of 0 isn't counted, since some of the charge is in a band. If it is counted, then by DD-RSH-CAM's own states, at +1 and 0, (+1/0) lies 0.43 eV inside the conduction band. The energy of so spread an electron depends on the cell. At its one k-point, the perfect crystal's lowest empty level lies 1.03 eV above the conduction-band bottom, and the electron gains up to 0.48 eV by exchange with itself.", "A shallow level's depth isn't the hybrid's own, since the model takes the mass and permittivity that the study in r²SCAN used. In our tests on oxides of Zn, Cd or main-group metals, DD-RSH-CAM's gap was usually wider than the measured one, in nine of them by 0.7 eV on average. So this gap may be too wide, and levels may lie nearer one edge or both than is given."]}, "run_times": ["HSE06 single point, with a search for lower states, in our DFT code (63 atoms): 171 s on 8 vCPUs (AMD EPYC).", "HSE06 relaxation, with a search for lower states, in our DFT code (63 atoms): 124 s on 8 vCPUs (AMD EPYC).", "HSE06 band edges of the host in our DFT code (7 atoms): 11 s on 16 vCPUs (AMD EPYC).", "HSE06 relaxation of the host's own cell in our DFT code (7 atoms): 36 s on 8 vCPUs (AMD EPYC).", "HSE06 band edges of the host in our DFT code (7 atoms): 19 s on 8 vCPUs (AMD EPYC).", "HSE06 relaxation, with a search for lower states, in our DFT code (63 atoms): 15 s on one H200.", "HSE06 relaxation, with a search for lower states, in our DFT code (63 atoms): 20 s on one H100.", "DD-RSH-CAM single point, with a search for lower states, in our DFT code (63 atoms): 296 s on 8 vCPUs (AMD EPYC).", "DD-RSH-CAM relaxation, with a search for lower states, in our DFT code (63 atoms): 214 s on 8 vCPUs (AMD EPYC).", "DD-RSH-CAM band edges of the host in our DFT code (7 atoms): 19 s on 16 vCPUs (AMD EPYC).", "DD-RSH-CAM relaxation of the host's own cell in our DFT code (7 atoms): 60 s on 8 vCPUs (AMD EPYC).", "DD-RSH-CAM band edges of the host in our DFT code (7 atoms): 63 s on 8 vCPUs (Intel Xeon).", "DD-RSH-CAM relaxation, with a search for lower states, in our DFT code, 2 runs (63 atoms): 25 to 45 s each on one H200.", "HSE06 single point of a reference in our DFT code, 2 runs (1 to 2 atoms): 26 to 41 s each on 8 vCPUs (AMD EPYC).", "r²SCAN single point, with a search for lower states, in our DFT code, 2 runs (63 atoms): 28 to 30 s each on 8 vCPUs (AMD EPYC).", "r²SCAN single point of a reference in our DFT code, 2 runs (1 to 2 atoms): 4 to 8 s each on 8 vCPUs (AMD EPYC)."]}